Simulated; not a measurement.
{"step": "Ru(CH3)Cl(CO)3* + H* → RuCl(CO)3* + CH4*", "face": "RuAl(100)", "about": "Part of a network of reactions for the thermal atomic layer deposition of RuAl on itself. The slab was cut from the crystal at rev-vdW-DF2's lattice (a = 2.993 Å), and is 8.8 Å thick, with its lowest 57% of atoms held and Al outermost. In rev-vdW-DF2 it had the lowest surface energy of 8 endings of 5 low-index faces that aren't polar, each in its smallest cell, at chemical potentials midway between those of the film's equilibria with its two neighbouring solids. In rev-vdW-DF2's tests of this slab with Cl, CO and an adatom, a finer k-mesh than the energies' moved an energy of adsorption by up to 0.02 eV (0.9%), a wider cell (where the site was the same) by 0.02 eV (0.9%), and more held layers by 0.02 eV (1.2%), where the percentages are of those energies' mean size.", "method": "Plane-wave PAW DFT in our DFT code. rev-vdW-DF2 made the structures and vibrations, from starts that learned potentials proposed, and r²SCAN+rVV10, optB88-vdW and RPBE are single points on those structures. optB88-vdW is close kin to rev-vdW-DF2, so their agreement shows little, and RPBE has no dispersion, so it binds large fragments too weakly. A star marks what is adsorbed. Each fragment is alone in its cell on a clean face, where a film that grows is crowded and rough. Energies are electronic, with no zero-point energy unless they say so. The slab is Al48Ru36, with its lowest 48 atoms held, in a cell of 1.07 nm² by 27.5 Å, with a dipole correction. Its k-mesh is 2×2 shifted for structures and 3×3 for energies, which are extrapolated from a Gaussian smearing of 0.2 eV. Each energy had a search for lower electronic states. rev-vdW-DF2's also tested for a magnet, and the other methods have spin only where it found one. Wavenumbers are with the slab held still, so by the reduced mass the stretch of a bond to one of its atoms is too low, by up to about half where that atom is much the lighter. Reactants and products are each at their lowest found, and apart, from runs that aren't among those timed here. Atoms count as bonded within 1.22 times the sum of their covalent radii plus 0.1 Å, and hollows of different stacking aren't told apart.", "search": "The learned potential PET-MAD began 18 scans and 40 guesses with the bonds half made, and refined the lowest, which it also tried at 24 other places. Another learned potential climbed from 32 copies of the lowest tops. DFT tried 2 of the lowest paths, and a lower one may exist. Moves between sites and conformers are taken to be faster than the step. One calculator jumped between all these structures, which is the likely cause of any warning on its trajectory's energy.", "known_errors": ["Against 15 barriers of small molecules on Ru, Rh, Ir and NiAl, derived from measurements (three are those of functionals that match molecular beams, one of them RPBE), the mean absolute error was 0.41 eV (46% of the mean size) in rev-vdW-DF2, 0.50 (55%) in r²SCAN+rVV10, 0.35 (39%) in optB88-vdW and 0.16 (18%) in RPBE. On average rev-vdW-DF2 put the 7 from the gas 0.56 eV (77%) too low, the 5 splittings on the surface 0.29 eV (31%) too low and the 3 recombinations 0.28 eV (22%) too high. In rev-vdW-DF2, 29 differences between them of over 0.2 eV (0.87 on average) were 58% off, and 86% had the right sign. So rev-vdW-DF2 missed our pass mark (0.2 eV and 25%, with differences under 50% off and 85% right in sign). RPBE met it. Trends between faces are barely tested. No measured case had a halogen, a precursor or a large ligand, or was on Mo or a silicide.", "In all 26 whole reactions that were checked against tabulated enthalpies (of metal halides, carbonyls and RuO₄), all four methods put the way from the gaseous precursor to the film too far uphill, by a mean 1.6 to 1.9 eV a molecule (47% to 57% of the mean size). Their spread doesn't show this error, and how it's shared among the steps is unknown.", "A random 162 steps were searched again on PET-MAD alone, about three times as hard and from another seed. In rev-vdW-DF2 its top was over 0.1 eV lower (about 14% of a typical barrier) in 24, and that much higher in 11. Only 10 of the lower ones were converged saddles that lead to the products, and those were at most 0.5 eV lower.", "As a test of the program alone, VASP made r²SCAN+rVV10 single points on the same structures for 1099 steps of smaller fragments without spin. Its barriers differed from our DFT code's by a mean 0.004 eV (0.6% of their mean size), and by at most 0.03."], "outcome": "The top is a saddle that was converged on DFT's forces, with a negative curvature along its mode. DFT relaxations from its two sides gave the structures before and after it. Those could stop at 0.05 eV/Å, so either may be a shelf and no true minimum.", "top_above_the_reactants_eV": {"rev-vdW-DF2": 0.99, "r²SCAN+rVV10": 1.01, "optB88-vdW": 1.05, "RPBE": 1.17, "range": "0.18 eV, 17% of their mean size (0.06 eV without RPBE)"}, "reaction_energy_eV": {"rev-vdW-DF2": -0.96, "r²SCAN+rVV10": -1.12, "optB88-vdW": -0.78, "RPBE": -0.94, "range": "0.34 eV, 36% of their mean size (0.34 eV without RPBE)", "signs": "agree"}, "rates": {"about": "By transition-state theory, at kT/h over the highest in free energy of the top and the two sides, with no tunnelling, diffusion or count of equivalent paths. Where two fragments meet, a constant is per site, and is to be multiplied by both coverages. The adsorbate's atoms vibrate harmonically on a rigid slab, with imaginary modes and those under 50 cm⁻¹ raised to that, which understates the entropy of what is loosely bound.", "°C": [200, 300, 400], "forward": {"rev-vdW-DF2_zero_point_change_to_the_top_eV": -0.01, "rev-vdW-DF2_prefactor_over_the_top_at_300_°C_per_s": "5.3e+12", "log10_rate_constant_per_s": {"rev-vdW-DF2": [2.2, 4.1, 5.4], "r²SCAN+rVV10": [2.0, 3.9, 5.2], "optB88-vdW": [1.5, 3.5, 4.9], "RPBE": [0.3, 2.5, 4.0], "range": [1.9, 1.6, 1.4], "range_without_RPBE": [0.7, 0.6, 0.5]}}, "backward": {"rev-vdW-DF2_zero_point_change_to_the_top_eV": -0.07, "rev-vdW-DF2_prefactor_over_the_top_at_300_°C_per_s": "1.8e+10", "log10_rate_constant_per_s": {"rev-vdW-DF2": [-9.7, -6.3, -3.8], "r²SCAN+rVV10": [-11.6, -7.9, -5.2], "optB88-vdW": [-8.5, -5.2, -3.0], "RPBE": [-11.4, -7.7, -5.0], "range": [3.1, 2.7, 2.2], "range_without_RPBE": [3.1, 2.7, 2.2]}}}, "in_rev-vdW-DF2": {"apart": {"Ru(CH3)Cl(CO)3*": "Ru to 1 Al; O to 1 Al (×2); Cl to 1 Al", "H*": "H to 1 Al", "RuCl(CO)3*": "Ru to 3 Al and 1 Ru; C to 4 Al and 1 Ru; O to 2 Al; Cl to 1 Al", "CH4*": "no bond to the slab"}, "along_the_path": {"before": {"eV_against_the_top_on_the_structures_mesh": -0.29, "parting_Ru1–C2_Å": 2.2, "forming_C2–H13_Å": 2.43, "bonded": "Ru to 1 Al; C to 1 Al; O to 1 Al (×2); Cl to 1 Al; H to 1 Al"}, "top": {"eV_against_the_top_on_the_structures_mesh": 0.0, "parting_Ru1–C2_Å": 2.32, "forming_C2–H13_Å": 1.67, "bonded": "Ru to 1 Al; C to 1 Al; O to 1 Al (×2); Cl to 1 Al"}, "after": {"eV_against_the_top_on_the_structures_mesh": -1.33, "parting_Ru1–C2_Å": 3.66, "forming_C2–H13_Å": 1.1, "bonded": "Ru to 1 Al; C to 1 Al (×2); O to 1 Al (×2); Cl to 1 Al"}}, "at_the_top": {"bonds_to_the_slab_Å": {"Ru1–Al(s)": [2.67], "C6–Al(s)": [2.04], "O7–Al(s)": [1.91], "O9–Al(s)": [2.08], "Cl12–Al(s)": [2.3]}, "own_bonds_Å": {"Ru1–C2": 2.32, "Ru1–C6": 2.11, "C6–O7": 1.29, "Ru1–C8": 1.79, "C8–O9": 1.22, "Ru1–C10": 1.98, "C10–O11": 1.15, "Ru1–Cl12": 2.58, "Ru1–H13": 1.66}, "bader_charge_e": -2.65, "bader_charges_e": {"Ru1": 0.52, "C2": -0.2, "C6": 0.0, "O7": -1.3, "C8": 0.67, "O9": -1.31, "C10": 0.94, "O11": -1.11, "Cl12": -0.74}, "work_function_eV": {"clean": 3.36, "with_it": 4.49}, "largest_move_of_a_slab_atom_Å": 0.2, "wavenumbers_cm-1": "885i 23i 41 49 67 70 100 113 131 145 165 189 206 224 236 295 358 376 392 406 433 450 509 518 597 632 686 793 884 1161 1222 1405 1424 1654 1859 2012 2945 3030 3064", "structure_Å": "Ru1 0.00 0.00 2.74; C2 1.88 -1.08 3.57; H3 2.12 -2.06 3.13; H4 2.77 -0.44 3.57; H5 1.55 -1.25 4.60; C6 -1.81 0.49 1.78; O7 -2.83 -0.29 1.94; C8 0.95 1.49 2.39; O9 1.80 2.31 2.15; C10 -0.85 0.29 4.50; O11 -1.25 0.58 5.54; Cl12 -0.81 -2.44 2.45; H13 1.34 -0.69 2.04; Al(s) 0.60 0.03 0.14; Al(s) -1.83 1.70 0.13; Al(s) -3.47 -0.71 0.19; Al(s) 2.25 2.53 0.13; Al(s) -0.99 -2.44 0.15"}}, "run_times": ["a search for a fragment's poses with the learned potential PET-MAD (96 atoms): 847 s on 16 vCPUs (AMD EPYC).", "a search for a step's saddles with the learned potential PET-MAD (97 atoms): 1,992 s on 16 vCPUs (AMD EPYC).", "rev-vdW-DF2 search for a saddle and its ends in our DFT code, with the learned potential PET-MAD choosing the steps (97 atoms): 1,346 s on 16 vCPUs (Intel Xeon).", "rev-vdW-DF2 relaxation of a slab in our DFT code (84 atoms): 28 s on 16 vCPUs (AMD EPYC).", "rev-vdW-DF2 single point on a slab in our DFT code, with a search for lower electronic states, 3 runs (84 to 97 atoms): 16 to 249 s each on 16 vCPUs (AMD EPYC).", "r²SCAN+rVV10 single point on a slab in our DFT code, with a search for lower electronic states, 2 runs (84 to 97 atoms): 105 to 160 s each on 16 vCPUs (AMD EPYC).", "optB88-vdW single point on a slab in our DFT code, with a search for lower electronic states, 2 runs (84 to 97 atoms): 30 to 78 s each on 16 vCPUs (AMD EPYC, Intel Xeon).", "RPBE single point on a slab in our DFT code, with a search for lower electronic states, 2 runs (84 to 97 atoms): 25 to 39 s each on 16 vCPUs (AMD EPYC).", "searches for saddles and their ends with a learned potential, and not DFT (97 atoms): 22 s on one shared H100.", "rev-vdW-DF2 force constants of an adsorbate by finite differences in our DFT code, 3 runs (97 atoms): 359 to 790 s each on 16 vCPUs (AMD EPYC)."]}